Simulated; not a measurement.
{"formula": "KSr2NpBr8", "space_group": "P2/m", "property": "relaxed structure and formation energy", "method": {"name": "r²SCAN+U (U = 1 eV on Np)", "program": "dft", "known_error": "On 18 oxides and halides of Np and Pu in our tests, each left out of the fit of its elements' energies, it missed measured formation enthalpies by 0.04 eV per atom on average, but, partly against estimated enthalpies, it put some halides 0.05 to 0.27 too low."}, "notes": ["A learned potential took the relaxation's first steps, and DFT finished it. No distortion of lower symmetry was looked for, except any that an order of spins or orbitals brings, so the crystal may be unstable against one.", "The values with spin–orbit coupling rest on a further run, with no atom moved and the spins started along c. All the others leave it out.", "The hull is built from a list of measured and predicted phases of these elements, in the same method. Most of those were relaxed by a learned potential and then loosely by DFT, which in a few left the potential's cell as it was.", "The energies of the metals with a U, and of O₂, F₂ and Cl₂, each have a shift that is fitted to measured formation enthalpies.", "In our tests on halides, partly against estimated enthalpies, the method favoured trivalent Np too much, by up to 0.25 eV per atom, which bears on the energy above the hull.", "A label such as Br1 counts that element's sites, in the structure's order.", "Our list of phases has no other structure of this formula, so none was compared.", "The moments on neptunium are the spins alone, without the orbital moment, which opposes the spin and is usually as large or larger. The real moments on neptunium, and their order, may be quite different, or they may vanish.", "Neptunium has no stable isotope, so this crystal is radioactive.", "The formation energy isn't corrected for spin–orbit coupling.", "In our tests on NpO₂ and PuO₂, the gap in r²SCAN+U was 0.9 to 1.4 eV too narrow (against the measured gaps in McCleskey et al., J. Appl. Phys. 113, 013515, 2013).", "With spin–orbit coupling a gap in r²SCAN+U is usually too narrow, so it needn't be nearer the real one than the gap without.", "r²SCAN+U can choose the wrong magnetic order, or give one to a crystal that really has none."], "caution": "Some of these results are doubtful; see the notes after them.", "structure": {"cell": {"a": 6.949, "b": 9.351, "c": 7.127, "beta": 90.13}, "sites": [["K", "1a", 0, 0, 0], ["Sr", "2l", 0.5, 0.2459, 0.5], ["Np", "1b", 0, 0.5, 0], ["Br", "2m", 0.2623, 0, 0.3622], ["Br", "2n", 0.2541, 0.5, 0.3356], ["Br", "4o", 0.2444, 0.2781, 0.8479]], "relaxed_in": "r²SCAN+U (U = 1 eV on Np)", "before_relaxation": {"source": "a calculated one from the Alexandria database", "space_group": "P2/m", "cell": {"a": 7.034, "b": 9.43, "c": 7.182, "beta": 90.11}, "sites": [["K", "1a", 0, 0, 0], ["Sr", "2l", 0.5, 0.2466, 0.5], ["Np", "1b", 0, 0.5, 0], ["Br", "2m", 0.2686, 0, 0.3596], ["Br", "2n", 0.2592, 0.5, 0.3265], ["Br", "4o", 0.2373, 0.2812, 0.8426]]}}, "values": {"formation_energy_eV_per_atom": -2.163, "energy_above_hull_meV_per_atom": 51, "band_gap_eV": 2.82, "gap_is_direct": false, "least_direct_gap_eV": 2.83, "density_g_per_cm3": 3.91, "volume_Å3_per_atom": 38.59, "magnetic_order": "ferromagnetic", "kind_of_order_is_decided_in_this_method": false, "net_moment_μB_per_formula_unit": 4.0, "band_gap_with_spin_orbit_eV": 2.68, "dimensions_of_bonding": 3, "is_polar": false, "nearest_neighbours_Å": {"Np–Br": 2.89, "Sr–Br": 3.0, "K–Br": 3.16}, "neighbours": {"K": "6 Br (2 at 3.16 and 4 at 3.29 Å) [KBr₆ octahedron, angles 76 to 104°]", "Sr": "6 Br (2 at 3.00, 2 at 3.07 and 2 at 3.15 Å) [SrBr₆ octahedron, angles 80 to 99°]", "Np": "6 Br (4 at 2.89 and 2 at 2.97 Å) [NpBr₆ octahedron]", "Br1": "2 Sr at 3.00 Å and 1 K at 3.16 Å", "Br2": "1 Np at 2.97 Å and 2 Sr at 3.15 Å", "Br3": "1 Np at 2.89 Å, 1 Sr at 3.07 Å and 1 K at 3.29 Å"}, "lowest_mixture_of_other_formulas": [{"formula": "SrBr2", "space_group": "Pnma", "share_of_atoms": 0.5, "formation_energy_eV_per_atom": -2.42, "structure_is_from": "the Materials Project"}, {"formula": "K2NpBr5", "space_group": "Pnma", "share_of_atoms": 0.333, "formation_energy_eV_per_atom": -2.023, "structure_is_by_analogy": true}, {"formula": "NpBr3", "space_group": "P6_3/m", "share_of_atoms": 0.167, "formation_energy_eV_per_atom": -1.975, "structure_is_from": "the Materials Project"}], "energy_above_that_mixture_meV_per_atom": 51}, "notes_on_the_results": {"notes": ["The lowest orders that were compared lie within 1 meV per magnetic atom of each other, so in this method the crystal would order only below about 10 K, if at all, unless other pairs of spins couple more strongly.", "Through its 6 Br, Sr shares edges with 2 Sr, and corners with 4 Np. Through its 6 Br, Np shares corners with 8 Sr. That count leaves out K.", "The formation energy is relative to bcc K, fcc Sr (ferromagnetic in r²SCAN, unlike the real metal; the moments lower that metal by about 8 meV per Sr atom), Np's fitted energy and solid Br₂.", "The magnetic order is undecided, since the lowest states are too close to rank with confidence.", "Occupations of the f shells' natural orbitals, out of 1 for each spin, with U = 1 eV on Np: Np, majority 1.00 × 4, 0.04 × 2, 0.01 and minority 0.03 × 3, 0.01 × 3, 0.00. These 5f orbitals are found without spin–orbit coupling, which would mix them, so the real states are combinations of them.", "The electrons with a U may settle in several states, and this is the lowest that a search found in this cell.", "The band gap is indirect, from Γ to the zone-boundary point k = (0, 0.5, 0.5). Both edges of the gap belong to the majority spin. The least direct gap within one spin lies at Γ. Here k is in the reciprocal axes of the conventional cell."]}, "run_times": {"relaxation_and_ground_state": ["The learned potential PET-OMat, first guess at the structure, which DFT may not use (12 atoms): 9 s on 4 vCPUs (AMD EPYC).", "r²SCAN+U single point, 7 runs (12 atoms, spin-polarised): from 26 s (24 k-points, light settings) to 1.8 min (24 k-points) on 4 vCPUs (Intel Xeon), summing to 5.6 min.", "r²SCAN+U single point, 7 runs (24 atoms, 12 k-points, spin-polarised, light settings): 12 to 20 s each on 16 vCPUs (Intel Xeon), summing to 2.0 min.", "r²SCAN+U search for the lowest filling of the orbitals, 2 runs (12 atoms, 8 k-points, spin-polarised, light settings): 25 to 43 s each on 4 vCPUs (Intel Xeon).", "r²SCAN+U relaxation, 4 runs (spin-polarised): from 1.9 min (12 atoms, 24 k-points, 10 steps) to 3.4 min (24 atoms, 48 k-points, 2 steps) on 16 vCPUs (Intel Xeon), summing to 10 min.", "r²SCAN+U single point with band energies, 3 runs (12 atoms, spin-polarised): from 18 s (16 k-points, bands at 18 k-points) to 61 s (96 k-points, bands at 65 k-points) on 16 vCPUs (Intel Xeon), summing to 2.2 min.", "r²SCAN+U+SOC single point with band energies, 2 runs (12 atoms, 16 k-points): 2.7 min (bands at 18 k-points) and 12 min (with a search for the band edges over many further k-points) on 16 vCPUs (Intel Xeon).", "Together these used 8.2 vCPU-hours."]}}